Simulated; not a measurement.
{"formula": "SrSbSe3", "space_group": "P2_12_12_1", "property": "effective masses", "method": {"name": "r²SCAN+rVV10 without spin–orbit coupling or phonons, as the bare bands' conductivity masses, averaged over each edge's carriers at 300 K", "program": "The DFT code and BoltzTraP2 26.3.1", "known_error": "Our tests don't cover masses that fail their checks, or that are from a gap under 0.1 eV."}, "notes": ["The remaining notes are on the crystal's structure and ground state.", "Without spin–orbit coupling, a narrow gap in r²SCAN+rVV10 of a compound of Sb, Te, Hg or Tl can be too wide as well as too narrow."], "caution": "Some of these results are doubtful; see the notes after them.", "values": {"electron_mass_mₑ": null, "hole_mass_mₑ": null}, "structure": {"cell": {"a": 4.241, "b": 15.52, "c": 33.382}, "sites": [["Sr", "4a", 0.2013, 0.0393, 0.0785], ["Sr", "4a", 0.2349, 0.1128, 0.9537], ["Sr", "4a", 0.2386, 0.9759, 0.2087], ["Sr", "4a", 0.2534, 0.8229, 0.3262], ["Sb", "4a", 0.2328, 0.3095, 0.388], ["Sb", "4a", 0.2308, 0.3725, 0.5115], ["Sb", "4a", 0.2413, 0.218, 0.274], ["Sb", "4a", 0.247, 0.4381, 0.6354], ["Se", "4a", 0.1138, 0.3005, 0.9066], ["Se", "4a", 0.1741, 0.6483, 0.2745], ["Se", "4a", 0.192, 0.7696, 0.1693], ["Se", "4a", 0.1915, 0.8383, 0.0537], ["Se", "4a", 0.2377, 0.7695, 0.5367], ["Se", "4a", 0.2207, 0.4691, 0.9897], ["Se", "4a", 0.213, 0.8982, 0.9341], ["Se", "4a", 0.2205, 0.5332, 0.8619], ["Se", "4a", 0.235, 0.4029, 0.1144], ["Se", "4a", 0.2305, 0.9648, 0.814], ["Se", "4a", 0.2478, 0.8263, 0.6502], ["Se", "4a", 0.2524, 0.3731, 0.2397]], "relaxed_in": "r²SCAN+rVV10", "starting_structure": "a calculated one from the Materials Project"}, "ground_state": {"method": "r²SCAN+rVV10", "program": "dft", "energy_above_hull_meV_per_atom": 0, "magnetic_order": "none"}, "notes_on_the_results": {"notes": ["Carrier masses, by BoltzTraP2 on the DFT code's bands in r²SCAN+rVV10 without spin–orbit coupling, whose gap is 0.66 eV. They are averaged over the carriers in all of a band edge's valleys at 300 K, with one relaxation time. Below, k is in the reciprocal axes of the conventional cell. The figures in these notes are only a guide, and aren't given as values.", "Electrons, whose edge lies at Γ: 0.23 mₑ along a, 1.69 along c and 6.98 along b, with a harmonic mean of 0.59. Their density-of-states mass, with all bands and valleys, is 1.10 mₑ. At the edge's own wavevector, the next band lies 0.11 eV higher. Among the states within 0.1 eV of the edge, that vertical distance falls to zero.", "Holes, whose edge lies at a point near k = (0.43, 0, 0.37): 0.70 mₑ along c, 1.01 along a and 2.57 along b, with a harmonic mean of 1.07. Their band comes within 0.02 eV of that edge at the zone-boundary point k = (0.5, 0, 0). Their density-of-states mass, with all bands and valleys, is 2.28 mₑ. At the edge's own wavevector, the next band lies 0.03 eV lower. Among the states within 0.1 eV of the edge, that vertical distance falls to zero.", "The interpolation failed our checks on a uniform k-mesh of 24 points, so these masses are from one of 66, with any finer points near the band edges.", "These masses aren't settled, since they fail our usual checks: an interpolated band edge lies 17 meV from the calculated one."]}, "run_times": {"this_property": ["r²SCAN+rVV10 single point with band energies, 17 runs (80 atoms, 16 k-points): from 2.5 min (bands at 1 k-point) to 91 min (bands at 320 k-points) on 16 vCPUs, summing to 9.9 h.", "BoltzTraP2, band interpolation and Boltzmann transport, 2 runs (80 atoms, 13 bands): 4 s (477 irreducible k-points) and 15 s (1,391 irreducible k-points) on 4 vCPUs (AMD EPYC).", "Together these used 158 vCPU-hours."]}}